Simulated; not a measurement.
{"formula": "Ba5HfN4F2", "space_group": "Amm2", "property": "piezoelectric response", "method": {"name": "r²SCAN, from the Berry phases and stresses of strained cells, the Born charges and the vibrations at Γ, at 0 K", "program": "dft", "known_error": "In our tests of r²SCAN on three crystals like wurtzite, d₃₃ was 2 to 20% from the measured one, and a soft crystal's coefficients, or those whose electrons' and atoms' parts largely cancel, can be much further off."}, "notes": ["The coefficients are the independent ones of one domain, in Voigt's notation, with x along a and y in the plane of a and b. e is for a held strain, and d for a free crystal. Both change sign in the inverted crystal.", "The values leave out spin–orbit coupling.", "The remaining notes are on the crystal's structure and ground state.", "The gap in r²SCAN is typically 20 to 30% too narrow, by our tests."], "structure": {"cell": {"a": 7.793, "b": 10.548, "c": 6.421}, "sites": [["Ba", "2a", 0, 0, 0], ["Ba", "8f", 0.2791, 0.1803, 0.4905], ["Hf", "2b", 0.5, 0, 0.0134], ["N", "4c", 0.2825, 0, 0.2024], ["N", "4e", 0.5, 0.1596, 0.8236], ["F", "4d", 0, 0.2124, 0.7636]], "relaxed_in": "r²SCAN", "starting_structure": "a calculated one from the Alexandria database"}, "values": {"largest_longitudinal_e_C_per_m2": 0.77, "largest_longitudinal_d_pC_per_N": 19.7, "largest_shear_d_pC_per_N": 39.3, "size_of_hydrostatic_d_pC_per_N": 4.1, "largest_longitudinal_g_mV_m_per_N": 125, "largest_thickness_coupling_k2_percent": 4.9, "largest_shear_thickness_coupling_k2_percent": 13.9, "largest_clamped_film_e31f_C_per_m2": 0.8, "largest_harvesting_figure_GPa": 4.2, "e_C_per_m2": {"e15": 0.27, "e24": -0.6, "e31": 0.3, "e32": -0.49, "e33": -0.49}, "d_pC_per_N": {"d15": 14.7, "d24": -39.3, "d31": 9.6, "d32": -9.8, "d33": -3.9}, "elastic_constants_GPa": {"C11": 93.9, "C12": 46.1, "C13": 37.9, "C22": 78.8, "C23": 40.6, "C33": 119, "C44": 15.3, "C55": 18.4, "C66": 19.9}}, "ground_state": {"method": "r²SCAN", "program": "dft", "energy_above_hull_meV_per_atom": 36, "magnetic_order": "none"}, "notes_on_the_results": {"notes": ["The longitudinal e is largest in size along (x, y, z) = (0.00, 0.73, 0.69), at −0.77 C/m². Of that, +0.57 comes from the electrons with the atoms held, and −1.34 from the atoms' shifts.", "A plate's most nearly longitudinal thickness vibration has a coupling k² of up to 4.9%, with the plate's normal along (x, y, z) = (0.00, 0.78, 0.62). Along it, the static permittivity with the cell held is 15.8, and the stiffness against stretching is 81 GPa. A shear thickness vibration's k² is up to 13.9%, with the normal along b. Its motion is along (x, y, z) = (0.00, 0.00, 1.00), with an e of 0.60 C/m² in size and a stiffness at zero field of 15.3 GPa. The static permittivity along that normal is 16.5.", "In a film that its substrate holds in the plane, the transverse coefficient e₃₁,f, which is the charge on its faces for a stretch in the plane, is up to 0.80 C/m² in size, with the film's normal along (x, y, z) = (0.00, 0.91, 0.41). With that normal, e₃₁,f is +0.80 C/m² for a stretch along (x, y, z) = (0.00, −0.41, 0.91), against +0.42 for one across that. Of the +0.80, −0.86 comes from the electrons with the atoms held, and +1.66 from the atoms' shifts. The harvesting figure e₃₁,f²/ε is up to 4.2 GPa, with the normal along (x, y, z) = (0.00, 0.91, 0.42), where the film's relative permittivity is 17.3.", "In size, the largest longitudinal d is 19.7 pC/N, along (x, y, z) = (0.00, 0.80, 0.60). The largest voltage coefficient g of a plate with electrodes on its faces, which is d over the free crystal's permittivity, both along its normal, is 125 mV m/N, along (x, y, z) = (0.00, 0.77, 0.63). The largest shear coefficient of any cut is 39.3 pC/N in size, with the field along b, and the shear in a plane that contains the field. The hydrostatic coefficient, which is the polarisation that an equal pressure on all sides gives, is 4.1 pC/N in size. For a field along the polar axis, in whichever sense gives the larger result, the least of the three principal strain coefficients is −9.6 pC/N."]}, "run_times": {"this_property": ["r²SCAN DFPT Γ-point phonons, permittivity and Born charges with their ground state (12 atoms, 96 k-points, further k-points of its own for the field's response): 49 s on 16 vCPUs (AMD EPYC).", "r²SCAN single point with Berry-phase polarisation, 7 runs (12 atoms, 180 k-points): 31 to 98 s each on 4 vCPUs, summing to 8.9 min.", "Together these used 49 vCPU-minutes."]}}